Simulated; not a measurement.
{"material": "amorphous SiO₂/largely crystalline HfO₂ with an oxide layer of 50% Gd and 50% Nb", "family": "dipole layers between amorphous silica and largely crystalline hafnia", "design": {"dopant": "Nb", "codopant": "Gd", "share": 50}, "added_cations_1e14_per_cm2": {"Gd": 3.63, "Nb": 3.63}, "method": "Learned potentials made this structure. NEP89 quenched the two films, and PET-MAD relaxed them, and then, with every mass set to 25 u, melted the middle of the stack at 5000 K, held it at 3200 K for 4.5 ps, cooled it to 1400 K in 9 ps and then to 100 K, and relaxed it. r²SCAN in VASP at 420 eV (PAW, Γ point, dipole correction) then relaxed it for up to 12 steps, towards 0.12 eV/Å. Atoms tagged 0 stayed where the potentials put them, and those tagged 2 moved as one body. A threshold shift is the vacuum step of a blank, which is the same stack with a layer of HfO₂, less this stack's. The learned potential is poor for open 4f shells, so it melted Y in place of Gd, and only the DFT relaxation tells the two apart. There Gd is trivalent, with its 4f electrons held in the core, so their levels are left out of the gap. Our DFT code has no PAW file of Eu, Gd or Yb with 4f in the core, so VASP calculated these cells. The undoped ones are our DFT code's.", "check_against_measurements": "This method missed its check: for six elements, differences between mean shifts were 0.32 V off, where 0.25 was allowed and predicting no change gives 0.44. That supports a large change's direction, and not its size. The other quantities are unchecked. Measured with Gd alone, in other stacks: about −0.35 V from a cap of unknown dose, though +0.11 V without the gate's silicon overlayer (Caraveo-Frescas et al., Applied Physics Letters, 2012). No measured shift was compared for Nb.", "limits": "There is no silicon channel, gate metal or fixed charge, and the layer was put at the interface by hand. The potentials have no explicit long-range electrostatics. PET-MAD's energies favour large dipoles more than r²SCAN's do, so it probably exaggerates differences between layers. The slab's free faces can set its gap. The melt's height is fixed by an assumed volume for each oxide, which the added thickness mostly repeats.", "note": "This is one small glass. Its step scatters from glass to glass by 0.6 to 1.2 V, depending on the layer, so only the mean of many is a prediction. A state's shares are of its weight inside VASP's PAW spheres, and another division would give other shares.", "zero_of_the_shifts": "The blank only adds HfO₂ to HfO₂, which should shift nothing, yet its vacuum step lies 0.26 ± 0.05 V from that of the stack with no layer, for an unknown cause. So the zero of these shifts is unsure by about that much, and those from the blank were mostly more negative than the measured ones. This layer's mean shift is negative from the blank and positive from the stack with no layer, so the calculation doesn't show which way it moves a threshold.", "threshold_shift_of_all_cells_V": {"mean": -0.213, "standard_error": 0.074, "cells": 127, "mean_from_the_stack_with_no_layer": 0.05}, "r2SCAN": {"vacuum_step_hafnia_less_silica_eV": -1.568, "slab_gap_eV": 3.395, "highest_filled_state_shares": {"Si": 0.0, "O": 0.91, "Hf": 0.05, "Gd": 0.04, "Nb": 0.01}, "lowest_empty_state_shares": {"Si": 0.0, "O": 0.15, "Hf": 0.07, "Gd": 0.01, "Nb": 0.77}, "threshold_shift_V": 0.028, "largest_force_left_eV_per_angstrom": 0.105, "dopants": {"Gd": {"effective_coordination_number": 5.46, "oxygen_bond_angstrom": 2.28, "share_of_its_oxygens_on_Si": 0.14, "share_of_its_oxygens_on_Hf": 0.71}, "Nb": {"effective_coordination_number": 4.37, "oxygen_bond_angstrom": 1.922, "share_of_its_oxygens_on_Si": 0.22, "share_of_its_oxygens_on_Hf": 0.67}}, "Si_O_Si_bridges": 44, "oxygens_on_one_Si": 9, "O_O_bonds": 0}, "structure_from_the_learned_potentials": {"cell_angstrom": [10.5, 10.5, 30.0], "elements": "Si O Si O O O O Si Si Si O Si Si O O O O O Si O O O Si Si O O Si O O Si Si O Si O O O O O Si O O Si O O O O O Si Si O O O O Si Si O O O O O O Si Si O O O O Si O Si O O O Hf Hf O Hf Hf O Hf Hf O O O O O O O O O Hf Hf Hf O O O O O O O Hf Hf Hf Hf O O O O Hf O O O Hf O O Hf O O O O O Hf O O O O O Hf O O O O Hf O Hf Hf Hf Hf O O O O O Hf Gd O Nb O O O Gd Nb O O O Gd O O O O O O O O Gd Nb O Nb", "tags": "111110010000110110011101010101100001001110000101001011000001110010111011222111211211211111222111121211121212111112122212112122121112111112111221111111111111111111111111", "positions_angstrom": [[6.785, 6.491, 9.973], [4.854, 9.039, 15.07], [1.578, 4.367, 10.68], [3.244, 1.268, 12.154], [7.065, 0.696, 9.544], [4.228, 0.771, 6.126], [3.615, 0.023, 8.48], [9.714, 5.739, 9.938], [8.544, 1.323, 6.242], [1.654, 8.799, 6.746], [7.317, 7.693, 6.223], [6.32, 3.353, 6.278], [5.062, 7.748, 14.066], [7.098, 3.192, 10.306], [10.498, 6.438, 8.667], [4.369, 7.914, 12.603], [8.891, 4.061, 12.233], [3.289, 8.769, 6.577], [4.272, 9.977, 7.096], [6.25, 7.854, 10.673], [1.711, 0.875, 10.105], [6.656, 7.433, 13.844], [1.027, 1.058, 5.957], [6.297, 2.14, 9.341], [3.034, 5.487, 8.143], [4.87, 1.902, 10.102], [7.544, 6.204, 6.866], [9.589, 9.198, 15.056], [8.376, 9.32, 8.106], [4.685, 0.943, 11.427], [8.642, 3.331, 10.78], [3.107, 3.1, 7.252], [0.102, 6.146, 7.087], [7.594, 2.522, 5.693], [7.888, 10.376, 5.826], [9.385, 1.92, 10.822], [9.104, 5.886, 6.559], [1.35, 9.315, 8.288], [1.769, 1.502, 11.579], [9.537, 10.201, 10.166], [9.275, 4.226, 9.568], [2.081, 4.222, 7.787], [1.308, 1.248, 7.563], [0.946, 4.78, 6.78], [2.177, 1.953, 5.179], [0.585, 0.644, 12.382], [8.712, 1.345, 7.886], [4.715, 8.306, 11.054], [7.343, 9.203, 6.826], [6.665, 4.953, 6.285], [5.832, 1.193, 12.501], [1.139, 9.95, 5.699], [4.598, 9.892, 10.943], [3.815, 5.897, 9.608], [8.544, 0.18, 9.01], [5.803, 9.532, 7.218], [6.145, 2.661, 7.756], [0.892, 7.412, 6.438], [7.179, 6.339, 8.444], [4.571, 6.381, 14.788], [1.416, 3.76, 9.185], [9.511, 0.449, 11.66], [2.012, 0.276, 8.674], [4.918, 3.121, 5.441], [1.125, 5.437, 13.961], [10.025, 1.533, 5.597], [1.444, 3.091, 11.66], [6.136, 9.953, 15.606], [5.405, 5.546, 9.907], [3.613, 2.255, 5.952], [3.744, 7.502, 9.988], [8.331, 6.368, 10.607], [2.031, 9.61, 22.972], [9.037, 7.939, 24.102], [0.298, 5.502, 22.494], [0.306, 6.256, 20.619], [9.048, 2.601, 21.899], [10.258, 1.065, 14.498], [9.046, 4.513, 23.0], [3.705, 5.297, 18.795], [5.469, 7.934, 20.32], [7.288, 6.694, 24.23], [7.417, 1.619, 18.082], [7.157, 1.025, 21.717], [5.535, 1.546, 23.677], [9.162, 9.291, 12.288], [9.368, 6.981, 18.643], [6.91, 9.396, 16.87], [10.416, 1.801, 17.878], [5.589, 9.767, 19.299], [3.778, 0.211, 23.509], [7.279, 0.21, 23.521], [5.534, 7.947, 24.096], [3.566, 8.947, 20.435], [3.791, 3.584, 21.427], [8.752, 1.077, 13.034], [3.206, 9.872, 17.842], [3.79, 9.133, 24.812], [8.848, 9.683, 19.087], [9.038, 1.543, 23.692], [0.067, 0.463, 19.508], [6.967, 1.693, 14.037], [3.906, 0.407, 19.542], [3.798, 5.505, 22.492], [1.475, 0.644, 15.598], [2.037, 1.547, 23.674], [7.375, 6.268, 20.455], [2.026, 7.04, 22.296], [7.198, 5.582, 18.474], [3.771, 1.04, 21.619], [9.014, 6.587, 13.826], [5.36, 6.761, 18.691], [2.027, 2.581, 21.859], [5.548, 4.519, 22.989], [7.289, 8.839, 20.804], [0.277, 0.209, 23.52], [5.528, 7.039, 22.29], [3.787, 6.692, 24.233], [9.003, 4.447, 15.34], [0.283, 9.129, 24.821], [5.51, 4.212, 18.948], [7.28, 0.297, 19.806], [7.277, 9.132, 24.821], [3.368, 4.55, 16.967], [2.047, 4.517, 22.991], [0.288, 6.688, 24.239], [7.299, 3.578, 21.475], [7.303, 5.503, 22.492], [0.28, 3.582, 21.439], [8.925, 4.371, 18.716], [5.58, 1.779, 19.851], [5.536, 9.612, 22.96], [9.082, 3.117, 17.034], [0.403, 8.966, 20.45], [0.299, 5.324, 18.754], [9.064, 7.91, 20.413], [5.541, 2.619, 21.888], [2.034, 7.942, 24.101], [0.444, 9.544, 17.741], [9.004, 1.554, 20.142], [0.413, 1.036, 21.667], [9.04, 7.036, 22.294], [9.031, 9.606, 22.975], [1.993, 7.718, 20.361], [6.951, 5.438, 15.002], [6.954, 3.923, 16.956], [9.994, 4.645, 13.754], [2.011, 6.701, 18.553], [2.0, 4.18, 19.278], [4.1, 1.84, 17.832], [1.972, 2.67, 17.611], [5.836, 2.578, 17.909], [0.459, 4.263, 17.037], [5.844, 1.072, 15.685], [7.541, 6.6, 16.83], [2.563, 5.926, 15.477], [3.71, 6.296, 20.621], [1.985, 7.96, 15.75], [8.712, 1.698, 15.552], [0.256, 2.91, 14.173], [0.431, 5.503, 11.035], [3.022, 5.073, 10.767], [1.994, 1.303, 19.563], [6.581, 3.552, 14.119], [8.824, 8.55, 17.12], [8.475, 8.427, 13.731], [7.143, 9.882, 14.285], [1.896, 9.573, 16.612]]}, "structure_after_r2SCAN": {"cell_angstrom": [10.5, 10.5, 30.0], "elements": "Si O Si O O O O Si Si Si O Si Si O O O O O Si O O O Si Si O O Si O O Si Si O Si O O O O O Si O O Si O O O O O Si Si O O O O Si Si O O O O O O Si Si O O O O Si O Si O O O Hf Hf O Hf Hf O Hf Hf O O O O O O O O O Hf Hf Hf O O O O O O O Hf Hf Hf Hf O O O O Hf O O O Hf O O Hf O O O O O Hf O O O O O Hf O O O O Hf O Hf Hf Hf Hf O O O O O Hf Gd O Nb O O O Gd Nb O O O Gd O O O O O O O O Gd Nb O Nb", "tags": "111110010000110110011101010101100001001110000101001011000001110010111011222111211211211111222111121211121212111112122212112122121112111112111221111111111111111111111111", "positions_angstrom": [[6.772, 6.499, 9.965], [4.797, 8.952, 14.989], [1.561, 4.356, 10.678], [3.217, 1.258, 12.162], [7.06, 0.684, 9.542], [4.228, 0.771, 6.126], [3.615, 0.023, 8.48], [9.702, 5.738, 9.932], [8.544, 1.323, 6.242], [1.654, 8.799, 6.746], [7.317, 7.693, 6.223], [6.32, 3.353, 6.278], [5.032, 7.687, 13.963], [7.07, 3.18, 10.29], [10.498, 6.438, 8.667], [4.314, 7.875, 12.524], [8.826, 4.025, 12.216], [3.289, 8.769, 6.577], [4.272, 9.977, 7.096], [6.215, 7.876, 10.622], [1.698, 0.872, 10.106], [6.623, 7.392, 13.717], [1.027, 1.058, 5.957], [6.276, 2.123, 9.333], [3.034, 5.487, 8.143], [4.857, 1.882, 10.112], [7.544, 6.204, 6.866], [9.597, 9.186, 15.033], [8.376, 9.32, 8.106], [4.639, 0.9, 11.415], [8.612, 3.312, 10.752], [3.107, 3.1, 7.252], [0.102, 6.146, 7.087], [7.594, 2.522, 5.693], [7.888, 10.376, 5.826], [9.361, 1.903, 10.81], [9.104, 5.886, 6.559], [1.35, 9.315, 8.288], [1.738, 1.485, 11.586], [9.549, 10.188, 10.148], [9.245, 4.228, 9.556], [2.081, 4.222, 7.787], [1.308, 1.248, 7.563], [0.946, 4.78, 6.78], [2.177, 1.953, 5.179], [0.553, 0.614, 12.375], [8.712, 1.345, 7.886], [4.666, 8.296, 10.986], [7.343, 9.203, 6.826], [6.665, 4.953, 6.285], [5.794, 1.029, 12.501], [1.139, 9.95, 5.699], [4.496, 9.872, 10.891], [3.805, 5.879, 9.603], [8.544, 0.18, 9.01], [5.803, 9.532, 7.218], [6.145, 2.661, 7.756], [0.892, 7.412, 6.438], [7.179, 6.339, 8.444], [4.577, 6.292, 14.66], [1.413, 3.753, 9.181], [9.497, 0.419, 11.636], [2.012, 0.276, 8.674], [4.918, 3.121, 5.441], [1.084, 5.28, 13.898], [10.025, 1.533, 5.597], [1.409, 3.077, 11.66], [6.047, 9.841, 15.619], [5.396, 5.548, 9.926], [3.613, 2.255, 5.952], [3.708, 7.487, 9.928], [8.316, 6.374, 10.604], [1.827, 9.314, 22.899], [8.833, 7.643, 24.029], [0.094, 5.206, 22.421], [0.107, 5.97, 20.564], [8.852, 2.319, 21.856], [10.151, 0.86, 14.501], [8.843, 4.217, 22.926], [3.499, 5.042, 18.741], [5.248, 7.678, 20.279], [7.084, 6.398, 24.157], [7.266, 1.37, 18.058], [6.931, 0.721, 21.657], [5.332, 1.251, 23.603], [9.207, 9.227, 12.255], [9.288, 6.788, 18.577], [6.726, 9.251, 16.923], [10.199, 1.57, 17.89], [5.37, 9.515, 19.314], [3.574, -0.085, 23.436], [7.076, -0.085, 23.448], [5.331, 7.651, 24.022], [3.346, 8.68, 20.378], [3.588, 3.293, 21.375], [8.678, 0.991, 12.993], [3.052, 9.621, 17.799], [3.586, 8.837, 24.739], [8.672, 9.429, 19.062], [8.834, 1.247, 23.619], [-0.132, 0.221, 19.481], [6.914, 1.572, 14.018], [3.709, 0.161, 19.504], [3.594, 5.21, 22.419], [1.353, 0.544, 15.637], [1.833, 1.251, 23.601], [7.195, 5.958, 20.383], [1.822, 6.744, 22.222], [6.938, 5.296, 18.428], [3.589, 0.756, 21.569], [8.969, 6.516, 13.897], [5.151, 6.519, 18.658], [1.825, 2.289, 21.788], [5.344, 4.223, 22.916], [7.096, 8.537, 20.714], [0.073, -0.087, 23.446], [5.324, 6.743, 22.217], [3.584, 6.396, 24.16], [8.883, 4.288, 15.333], [0.079, 8.833, 24.748], [5.289, 3.96, 18.838], [7.082, 0.016, 19.753], [7.073, 8.836, 24.748], [3.202, 4.345, 16.897], [1.843, 4.221, 22.918], [0.084, 6.392, 24.166], [7.096, 3.281, 21.434], [7.099, 5.207, 22.419], [0.082, 3.292, 21.385], [8.734, 4.193, 18.666], [5.389, 1.515, 19.78], [5.333, 9.316, 22.887], [8.919, 2.933, 17.033], [0.212, 8.693, 20.417], [0.129, 5.116, 18.687], [8.89, 7.634, 20.354], [5.339, 2.323, 21.825], [1.83, 7.646, 24.028], [0.278, 9.347, 17.738], [8.786, 1.273, 20.117], [0.197, 0.759, 21.619], [8.837, 6.74, 22.221], [8.827, 9.31, 22.902], [1.794, 7.45, 20.321], [6.877, 5.335, 14.899], [6.812, 3.69, 16.892], [9.952, 4.438, 13.773], [1.824, 6.466, 18.506], [1.823, 3.946, 19.208], [3.89, 1.557, 17.796], [1.78, 2.404, 17.516], [5.663, 2.281, 17.777], [0.246, 4.008, 17.015], [5.754, 0.973, 15.708], [7.338, 6.391, 16.843], [2.579, 5.769, 15.352], [3.506, 6.022, 20.565], [1.856, 7.773, 15.65], [8.618, 1.551, 15.506], [0.193, 2.719, 14.177], [0.411, 5.482, 11.023], [3.009, 5.059, 10.768], [1.797, 1.063, 19.567], [6.497, 3.406, 14.041], [8.674, 8.337, 17.067], [8.469, 8.347, 13.685], [7.139, 9.798, 14.372], [1.719, 9.371, 16.568]]}, "run_times": ["melt and quench of 2 cells with the learned potential PET-MAD, 64 runs (168 atoms): 2,176 to 6,065 s each on 4 vCPUs (AMD EPYC, Intel Xeon).", "r²SCAN relaxation in VASP, 128 runs (168 atoms): 936 to 8,833 s each on 16 vCPUs (AMD EPYC, Intel Xeon).", "HSE06 single point in VASP, 4 runs (168 atoms): 1,689 to 2,091 s each on 16 vCPUs (AMD EPYC)."]}